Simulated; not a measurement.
{"formula": "Ra2CaPaO6", "space_group": "C2/m", "property": "electric field gradients and quadrupole couplings", "method": {"name": "r²SCAN", "program": "dft", "known_error": "In our tests on 74 crystals, none a known magnet or with a U, 83 quadrupole couplings lay typically 10% from the measured ones, but small ones can be far off, and in four salts with nearly degenerate d orbitals Fe's Mössbauer splittings were mostly 1.6 to 3 times too large."}, "notes": ["The gradients are for atoms at rest. Vzz is the tensor's principal value of largest size. A coupling is the size of eQVzz/h, for the isotope's tabulated quadrupole moment Q (Stone, IAEA, INDC(NDS)-0833, 2021). A site's number counts its element's sites in the structure's order.", "Spin–orbit coupling is left out, which can move the gradients at and beside Pa. In our tests it moved some heavy elements' by next to nothing, and Bi's in Bi₂Se₃ by over half.", "We haven't compared a gradient at Ra with measurement, so the known error doesn't cover it.", "The gradients are those of the magnetic state, whose order, uneven filling of the orbitals or slight distortion can give a site a gradient or an asymmetry that the structure's symmetry forbids. Where it makes a site's atoms differ, the largest is given. An NQR line leaves out the hyperfine field of that order, which would split it.", "The remaining notes are on the crystal's structure and ground state.", "Nearly all the compounds of Ra from which the hull is built are copies of like elements' compounds, so a missing competing phase is likelier than usual.", "Few compounds of Pa have been made, so a missing competing phase is likelier than usual.", "Without a U, r²SCAN can turn an insulating oxide or halide with moments into a metal.", "r²SCAN can give a metal moments that are too large, or that the real one lacks, and can choose the wrong order."], "caution": "Some of these results are doubtful; see the notes after them.", "structure": {"cell": {"a": 10.856, "b": 6.216, "c": 6.319, "beta": 125.43}, "sites": [["Ra", "4i", 0.2517, 0, 0.7549], ["Ca", "2a", 0, 0, 0], ["Pa", "2d", 0, 0.5, 0.5], ["O", "4i", 0.26, 0, 0.316], ["O", "8j", 0.0311, 0.2602, 0.7715]], "relaxed_in": "r²SCAN", "starting_structure": "a guess, made by putting other elements into another crystal's structure, with its cell estimated from like compounds, by learned potentials and a fit to DFT's volumes"}, "values": {"sites": {"Ra": {"Vzz_1e21_V_per_m2": 7.13, "asymmetry": 0.97}, "Ca": {"Vzz_1e21_V_per_m2": -0.36, "asymmetry": 0.93, "isotope": "43Ca", "quadrupole_coupling_size_MHz": 0.354, "highest_NQR_line_MHz": 0.069}, "Pa": {"Vzz_1e21_V_per_m2": null}, "O1": {"Vzz_1e21_V_per_m2": 0.91, "asymmetry": 0.11, "Vzz_axis": "along a", "isotope": "17O", "quadrupole_coupling_size_MHz": 0.564, "highest_NQR_line_MHz": 0.169}, "O2": {"Vzz_1e21_V_per_m2": 1.42, "asymmetry": 0.27, "Vzz_axis": "at 28° to its shortest bond (to Pa)", "isotope": "17O", "quadrupole_coupling_size_MHz": 0.878, "highest_NQR_line_MHz": 0.26}}}, "ground_state": {"method": "r²SCAN", "program": "dft", "energy_above_hull_meV_per_atom": 6, "magnetic_order": "ferromagnetic", "kind_of_order_is_decided_in_this_method": false}, "notes_on_the_results": {"notes": ["In 10²¹ V/m², Vzz comes out as +29.7 (asymmetry 0.48) at Pa. That isn't given as a value, since the f shell may be partly filled, and this calculation can't be relied on for which of its orbitals are filled.", "By Löwdin's projections, O1's p orbital along the axis of Vzz holds 1.57 electrons, and the two across it 1.63 each on average; O2's p orbital along the axis of Vzz holds 1.56 electrons, and the two across it 1.64 each on average. These counts move charge from anions to cations, so they compare only between sites with like neighbours, and to about 0.03 electron. In our tests an imbalance of under 0.2 electron followed the gradient poorly.", "At Ra and Ca, a coarser mesh of k-points may change the gradient by up to a quarter, or by 0.04 × 10²¹ V/m² where it is small.", "Where the asymmetry is near 1, Vzz's sign and axis say little.", "The remaining notes are on the crystal's structure and ground state.", "The crystal's relaxation began in space group P2_1/c with 20 atoms in the primitive cell, and ended within 0.03 Å of the higher symmetry of space group C2/m.", "The magnetic order is undecided, since a rougher run with opposed spins, which are slight within the atomic spheres, ended near or below parallel spins and wasn't followed up.", "Spin–orbit coupling takes the ground state's density of states at the Fermi level from 0.57 to 0.74 per eV per atom. So large a change may come from a sharp peak, and is then unreliable.", "Spin–orbit coupling takes the ground state's largest spin moment from 0.15 to 0.07 μB."]}, "run_times": {"this_property": ["r²SCAN single point with electric field gradients, 2 runs (20 atoms, spin-polarised): 96 s (240 k-points) and 3.0 min (490 k-points) on 16 vCPUs (Intel Xeon).", "r²SCAN single point (20 atoms, 240 k-points, spin-polarised): 58 s on 16 vCPUs (AMD EPYC).", "Together these used 89 vCPU-minutes."]}}